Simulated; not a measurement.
{"material": "amorphous Hf₃₇La₃₁Al₂₅Zr₇ oxynitride with 22% N", "nominal_atomic_percent": {"Al": 9.81, "Hf": 14.51, "La": 12.16, "N": 13.37, "O": 47.41, "Zr": 2.75}, "how_its_cells_were_made": "The learned potential PET-MAD-S 1.6 cooled 6 melts of about 99 atoms (starting temperature 4300 to 4500 K) at 94 to 99 K/ps, with its pressure corrected to DFT's, to 45% of their starting temperature, and then to 300 K in a few ps. VASP, in r²SCAN+rVV10 without spin, then relaxed each glass's atoms and volume at 0 K. Springs kept the hot anions from pairing. So fast a quench leaves more disorder than a real glass has, and the composition may really crystallise or unmix.", "cell": "Number 6 of 6. One cell's values scatter about the glass's.", "atoms_in_the_cell": {"Al": 10, "Hf": 15, "La": 12, "N": 14, "O": 48, "Zr": 3}, "structure": {"method": "A learned potential's quench, last relaxed in r²SCAN+rVV10 by our DFT code.", "cubic_cell_side_angstrom": 11.147, "positions_angstrom": {"Al": [[10.63, 5.27, 2.55], [4.97, 6.17, 7.33], [9.65, 10.92, 8.84], [6.78, 1.85, 5.02], [6.56, 0.32, 2.44], [0.76, 0.13, 4.28], [6.84, 10.03, 9.92], [10.1, 6.98, 8.61], [7.06, 4.74, 5.14], [9.63, 6.22, 5.38]], "Hf": [[1.27, 9.59, 10.62], [6.35, 2.01, 10.91], [6.64, 5.29, 1.58], [8.38, 2.75, 2.54], [0.59, 3.74, 9.09], [5.73, 0.45, 7.89], [7.23, 8.7, 3.63], [9.04, 0.29, 6.0], [1.19, 6.31, 10.64], [5.03, 3.53, 8.48], [9.64, 10.46, 2.81], [0.17, 8.83, 6.13], [3.47, 1.21, 9.99], [3.56, 8.68, 8.37], [6.62, 6.54, 9.78]], "La": [[8.55, 3.47, 7.97], [0.05, 1.53, 0.51], [10.98, 3.16, 4.89], [1.75, 5.73, 6.41], [7.42, 8.2, 6.88], [1.17, 8.0, 2.81], [3.47, 0.52, 2.45], [3.31, 4.14, 1.08], [3.54, 9.29, 5.22], [4.48, 8.2, 0.91], [9.09, 8.31, 0.15], [2.06, 0.84, 7.08]], "N": [[6.49, 5.05, 8.39], [4.1, 1.73, 7.95], [4.62, 3.02, 10.45], [11.03, 9.67, 4.23], [5.33, 7.62, 8.54], [2.52, 0.17, 4.62], [10.49, 7.04, 6.83], [8.21, 10.33, 4.45], [10.12, 3.63, 1.99], [8.06, 6.08, 0.28], [5.51, 0.18, 10.0], [8.3, 0.78, 1.97], [10.96, 5.58, 4.25], [7.55, 3.47, 0.78]], "O": [[11.01, 3.74, 7.22], [7.01, 10.01, 8.15], [2.76, 10.49, 9.5], [11.12, 7.94, 9.86], [7.06, 0.9, 6.42], [10.97, 9.78, 1.09], [3.58, 7.92, 3.17], [7.49, 4.49, 3.41], [6.25, 7.08, 2.58], [1.04, 4.24, 11.11], [5.28, 5.91, 0.16], [10.79, 6.32, 1.16], [4.91, 4.83, 2.79], [5.96, 3.35, 5.48], [2.38, 1.46, 0.57], [1.69, 2.11, 9.2], [3.07, 2.8, 3.01], [1.54, 7.78, 5.07], [8.78, 8.72, 2.33], [9.27, 1.2, 7.88], [0.03, 0.96, 2.89], [8.41, 7.41, 8.93], [2.13, 3.11, 5.67], [5.86, 9.85, 2.45], [8.36, 7.32, 4.81], [5.9, 5.97, 5.72], [3.24, 5.37, 4.6], [2.43, 6.42, 1.04], [2.52, 7.96, 10.02], [2.49, 9.61, 1.15], [6.71, 2.27, 8.8], [5.72, 8.38, 4.97], [3.52, 7.32, 6.82], [11.03, 0.91, 5.67], [8.56, 10.45, 10.16], [4.36, 10.2, 7.24], [8.55, 2.16, 4.69], [6.62, 8.56, 10.86], [9.98, 2.97, 10.01], [8.62, 4.82, 5.94], [0.04, 10.98, 9.74], [3.93, 4.73, 7.3], [1.69, 5.45, 8.88], [9.76, 9.9, 7.26], [1.73, 9.46, 7.18], [10.28, 5.46, 9.51], [5.79, 1.19, 3.8], [5.46, 1.23, 1.34]], "Zr": [[3.8, 3.49, 4.69], [4.8, 6.56, 3.99], [9.41, 4.58, 0.13]]}}, "density": {"method": "The volume that VASP's r²SCAN+rVV10 gave after the learned potential's quench.", "known_error": "It was 4% from the measured density (root mean square) in 45 oxide glasses and dense films.", "g_per_cm3": 7.01}, "thermal_conductivity": {"method": "Calculated by the harmonic theory of Allen and Feldman, in r²SCAN+rVV10 without spin, by our plane-wave PAW DFT code. That relaxed the cell's atoms again at its volume, to 0.003 eV/Å, and found its force constants by perturbation theory, at 500 eV and Γ. They were interpolated to 4×4×4 wavevectors, with the long-ranged forces of the Born charges. A mode's diffusivity sums its couplings to the others by the heat flux, and we gave that sum's delta function a Gaussian's standard deviation of 1.1 meV, which is four spacings of the lower half of the modes. The modes have Bose–Einstein statistics, and the structure is frozen at every temperature. Anharmonicity, the long free paths of sound waves, any electrons' heat and a film's interfaces are left out.", "known_error": "It usually reads low, and it failed its check on films. For about 55 bulk oxide glasses at room temperature, it gave a median 0.8 of the measured value, and 0.65 to 1.1 for eight in ten. About a quarter of those were measured as diffusivities, which we multiplied by our own heat capacities. For 19 oxide and nitride films the median was 0.8 too, but that range was 0.5 to 1.6, and it predicted the changes between one laboratory's films no better than assuming none. In–Zn and In–Ga–Zn oxides read 0.45 to 0.75, and no oxide of Hf or Zr could be checked. Other temperatures are nearly unchecked, and the cold values can be much lower still, as Si₃N₄'s was at 100 K.", "cautions": ["Some of these results are doubtful; see the notes after them."], "at_300_k_w_per_m_k": 0.773, "along_x_y_and_z_at_300_k_w_per_m_k": [0.744, 0.769, 0.807], "by_temperature_w_per_m_k": {"100 K": 0.399, "150 K": 0.539, "200 K": 0.644, "250 K": 0.719, "300 K": 0.773, "400 K": 0.841, "500 K": 0.878, "600 K": 0.901}, "notes_on_the_results": {"cautions": ["In this cell, some interpolated modes away from Γ are imaginary, and are left out."]}}, "dielectric_response": {"method": "Perturbation theory in r²SCAN+rVV10 by our DFT code, on a shifted 2×2×2 mesh, with the ions' part from the harmonic modes at Γ. One soft mode can dominate that part in a cell.", "known_error": "These weren't themselves checked against measurements. In 356 oxide cells both constants were a median 2% above those of a method in VASP, whose static constant erred by about 25% against measured oxides. That one was 1.6 to 1.8 times too high for five of nine films with much La or Zr, and only 0.4 to 0.6 of the four highest measured constants, those of Nb₂O₅, SrTa₂O₆, LaLuO₃ and a bismuth borate.", "electronic_dielectric_constant": 4.69, "static_dielectric_constant": 28.3, "mean_born_charges_e": {"Al": 2.69, "Hf": 4.71, "La": 4.27, "N": -3.0, "O": -2.52, "Zr": 4.69}}, "run_times": ["r²SCAN+rVV10 relaxation, perturbation theory with a field and Allen–Feldman sums in our DFT code (102 atoms): 767 s on 16 vCPUs (AMD EPYC)."]}